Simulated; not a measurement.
{"material": "Cmcm BaCu₄S₃(011) on P6₃/mmc CaIn₂P₂(10-10)", "family": "junctions of semiconductors and insulators", "design": {"substrate": "CaIn2P2", "film": "BaCu4S3", "fit": 1}, "method": "One abrupt interface between two stoichiometric slabs in vacuum, at 0 K, with the film strained to the substrate. Indices are on the axes of each space group's standard setting. Each crystal was relaxed beforehand in r²SCAN+rVV10 in VASP. The learned potential PET-MAD ranked its faces and endings, and with D3 chose the arrangement, and but for magnetic metals and some other magnets set the film's thinning and inner displacements and each slab's far face, which DFT holds as they are. r²SCAN+rVV10 in our DFT code (PAW, 480 eV, dipole correction) relaxed up to 6 Å on each side of the interface, and the same atoms of each slab alone, for up to three pairs of endings. The values are those of the pair with the highest work of separation less the cost of its two cuts, which is the potential's less what the bare slabs gain in DFT. Band edges are those of the unstrained bulk crystals in HSE06, plus any spin–orbit shift from r²SCAN in VASP, lined up by the atoms' potentials in each slab's middle, and followed to the interface along any field there.", "check_against_measurements": {"summary": "The valence offsets were compared with published measurements on 103 pairs, whatever face was measured, and the conduction offsets on 40, many of them derived from measured gaps. They were 0.91 and 0.93 eV off (root mean square). Half of the valence offsets were within 0.38 eV, but 19 missed by over 1 eV, and the worst by 3.9 eV. Sorted afterwards, those with a face that is said to be made neutral by a partly filled plane, or with a warning of a field, did no better than predicting no change, and those with a gap of over 6 eV were about 1.2 eV off. The work and the dipole are unchecked. About a fifth of the library was added after this comparison: most of its magnets, ordered alloys and semimetals, every crystal of over 24 atoms, and those with Pr, Nd or a noble gas.", "properties": {"valence offset": {"bar": "missed, with a mean error in a change of 0.92 eV, against a bar of 0.35 and 1.76 for predicting no change", "least_change_taken_as_resolved": "0.95 eV"}, "conduction offset": {"bar": "missed, with a mean error in a change of 0.70 eV, against a bar of 0.35 and 1.42 for predicting no change", "least_change_taken_as_resolved": "0.95 eV"}}}, "known_limit": "Our DFT code often warns that a k-mesh, which is shifted off Γ, lacks the crystal's symmetry. For 107 bulk crystals with that warning, the HSE06 gaps were within 0.1 eV of VASP's. Its effect on the slabs is untested.", "warnings": ["Nothing tests how far the two crystals would react in time, or whether this interface could be grown. Other faces, endings or oxygen contents can give very different values."], "caution": "Some of these results are doubtful; see the notes after them.", "substrate": {"formula": "CaIn2P2", "space_group": "P6_3/mmc", "lattice_lengths_A": [4.036, 4.036, 17.422], "face": "(10-10)", "cells_in_the_ending": 1, "outer_planes_before_relaxing": "In₂, P₂ at 1.2 Å, Ca₂ at 2.3 Å", "on_the_relaxed_bare_face": "each element's outermost atom lies at a depth of 0.0 Å for In, 0.5 Å for P and 1.9 Å for Ca", "hse06_gap_eV": 1.14, "r2scan_rvv10_gap_without_spin_orbit_coupling_eV": 0.86, "spin_orbit_coupling_included": true, "bare_ionisation_energy_eV": 3.31, "bare_electron_affinity_eV": 2.17}, "film": {"formula": "BaCu4S3", "space_group": "Cmcm", "lattice_lengths_A": [3.927, 14.27, 10.082], "face": "(011)", "cells_in_the_ending": 1, "outer_planes_before_relaxing": "S₂, Cu₃S at 0.7 Å, Cu at 1.1 Å, Ba₂ at 1.7 Å", "on_the_relaxed_bare_face": "each element's outermost atom lies at a depth of 0.0 Å for S, 0.1 Å for Cu and 1.4 Å for Ba", "note": "The lattice lengths are the unstrained crystal's, and the bare levels the strained film's.", "hse06_gap_eV": 0.87, "r2scan_rvv10_gap_without_spin_orbit_coupling_eV": 0.17, "spin_orbit_coupling_included": true, "bare_ionisation_energy_eV": 4.77, "bare_electron_affinity_eV": 3.9}, "fit": "1 cell of BaCu₄S₃(011) on 1 of CaIn₂P₂(10-10), with [100] along [1-210], in 70.3 Å² and 166 atoms; the film is strained by +2.8% and −0.3% in the plane and −0.7% along its normal", "values": {"valence_offset_eV": -0.34, "conduction_offset_eV": -0.61, "work_of_separation_J_per_m2": 0.65, "shortest_distance_across_A": 2.27, "interface_dipole_eV": 1.12, "alignment": "staggered (type II), with the lower conduction edge in BaCu₄S₃ and the higher valence edge in CaIn₂P₂"}, "standard_errors": {"valence_offset_eV": 0.2, "conduction_offset_eV": 0.2, "interface_dipole_eV": 0.2}, "definitions": {"valence_offset_eV": "The film's valence edge less the substrate's.", "conduction_offset_eV": "The film's conduction edge less the substrate's.", "work_of_separation_J_per_m2": "The energy to part the interface into two relaxed slabs, with the film still strained.", "shortest_distance_across_A": "The shortest distance between an atom of the substrate and one of the film.", "interface_dipole_eV": "How far joining raises the film's levels against the substrate's, from where a common vacuum level puts them.", "standard_errors": "Rough allowances for tied endings, a field in a slab, charge in r²SCAN's bands or a semimetal's gap on the k-mesh. They aren't statistical, and leave out the method's own error."}, "search": ["the learned potential PET-MAD, with D3's dispersion, relaxed 32 placings, and has a work of separation of 0.68 J/m² for this one", "CaIn₂P₂ ends, before relaxing and in one cell of its face, in In₂, P₂ at 1.2 Å, Ca₂ at 2.3 Å", "BaCu₄S₃ ends, before relaxing and in one cell of its face, in S₂, Cu₃S at 0.7 Å, Cu at 1.1 Å, Ba₂ at 1.7 Å"], "other_endings": [], "bonding": "shortest distance across 2.27 Å (Cu–P, the film's atom first); contacts within 1.17 times their covalent radii and 0.7 Å of both atoms' shortest: Cu–P 1.4 per nm² at 2.27 Å, Cu–In 5.7 per nm² at 2.66–2.97 Å, S–In 1.4 per nm² at 2.67 Å, S–Ca 1.4 per nm² at 2.85 Å, Ba–P 1.4 per nm² at 3.64 Å", "structure": {"cell_A": [[4.036, 0.0, 0.0], [0.0, 17.422, 0.0], [0.0, 0.0, 64.0]], "symbols": "In In P P Ca Ca In In P P In In P P Ca Ca In In P P In In P P Ca Ca In In P P In In P P Ca Ca In In P P In In P P Ca Ca In In P P In In P P Ca Ca In In P P In In P P Ca Ca P P In In S S Cu Cu Cu S Cu Ba Ba Cu S Cu Cu Cu S S S S Cu Cu Cu S Cu Ba Ba Cu S Cu Cu Cu S S S S Cu Cu Cu S Cu Ba Ba Cu S Cu Cu Cu S S S S Cu Cu Cu S Cu Ba Ba Cu S Cu Cu Cu S S S S Cu Cu Cu S Cu Ba Ba Cu S Cu Cu Cu S S S S Cu Cu Cu S Cu Ba Ba Cu S Cu Cu Cu S S", "substrate_atoms": 70, "positions_from_the_learned_potential_A": [[4.04, 14.46, 7.32], [4.03, 11.68, 7.33], [2.02, 10.34, 8.02], [2.02, 15.81, 8.01], [4.03, 0.17, 9.35], [4.03, 8.54, 9.35], [2.02, 14.47, 10.39], [2.02, 11.67, 10.4], [2.02, 6.94, 10.38], [2.01, 1.78, 10.38], [4.03, 2.98, 11.47], [4.03, 5.74, 11.47], [4.03, 10.52, 11.55], [4.03, 15.62, 11.55], [2.02, 0.08, 12.71], [2.02, 8.63, 12.71], [4.04, 14.46, 13.89], [4.04, 11.68, 13.89], [4.04, 6.92, 13.89], [4.04, 1.79, 13.89], [2.02, 2.97, 15.05], [2.02, 5.75, 15.05], [2.02, 10.5, 15.05], [2.02, 15.63, 15.05], [4.04, 0.0, 16.22], [4.04, 8.71, 16.22], [2.02, 14.46, 17.38], [2.02, 11.68, 17.38], [2.02, 6.92, 17.38], [2.02, 1.79, 17.38], [0.0, 2.97, 18.55], [0.0, 5.75, 18.55], [0.0, 10.5, 18.55], [0.0, 15.63, 18.55], [2.02, 0.0, 19.71], [2.02, 8.71, 19.71], [4.04, 14.46, 20.88], [4.04, 11.68, 20.88], [4.04, 6.92, 20.88], [4.04, 1.79, 20.88], [2.02, 2.97, 22.04], [2.02, 5.75, 22.04], [2.02, 10.5, 22.04], [2.02, 15.63, 22.04], [4.04, 0.0, 23.21], [4.04, 8.71, 23.21], [2.02, 14.46, 24.37], [2.02, 11.68, 24.37], [2.02, 6.92, 24.37], [2.02, 1.79, 24.37], [0.0, 2.97, 25.54], [0.0, 5.75, 25.54], [0.0, 10.5, 25.54], [0.0, 15.63, 25.54], [2.04, 17.34, 26.79], [1.99, 8.77, 26.72], [0.06, 14.46, 27.95], [3.95, 11.71, 27.92], [3.99, 6.92, 27.89], [0.05, 1.8, 27.84], [2.07, 2.92, 28.97], [1.95, 5.75, 29.07], [1.92, 10.53, 29.0], [2.09, 15.58, 29.07], [0.12, 16.94, 30.48], [3.89, 8.96, 30.06], [1.74, 7.26, 31.4], [2.18, 1.59, 31.25], [0.18, 3.02, 31.85], [3.73, 5.74, 32.02], [0.77, 9.67, 56.66], [2.78, 6.12, 56.68], [0.76, 7.26, 56.6], [2.63, 16.63, 56.01], [0.59, 0.77, 55.58], [2.62, 1.41, 56.26], [2.79, 8.72, 56.54], [0.75, 4.19, 55.21], [0.62, 12.31, 54.91], [2.83, 6.94, 54.55], [2.66, 14.8, 54.88], [0.64, 15.86, 54.35], [2.54, 0.51, 53.98], [0.95, 8.89, 54.54], [2.6, 10.43, 53.47], [0.78, 6.93, 53.45], [2.76, 3.81, 52.8], [0.6, 0.2, 52.73], [2.87, 1.74, 51.97], [0.52, 10.17, 52.28], [2.73, 12.19, 52.01], [0.71, 13.32, 51.89], [0.75, 3.74, 51.71], [2.77, 15.58, 51.13], [2.77, 6.83, 51.09], [0.76, 1.24, 50.51], [0.75, 9.2, 50.28], [2.77, 10.26, 50.17], [0.75, 11.96, 50.09], [2.77, 3.27, 50.12], [0.75, 4.6, 49.54], [2.77, 1.09, 49.48], [0.75, 15.51, 48.66], [2.77, 12.0, 48.6], [0.76, 13.32, 48.03], [2.77, 4.63, 48.06], [0.75, 6.34, 47.97], [2.77, 7.4, 47.86], [2.77, 15.35, 47.62], [0.75, 9.77, 47.04], [0.75, 1.02, 47.0], [2.77, 12.86, 46.43], [2.77, 3.39, 46.19], [0.75, 4.45, 46.08], [2.77, 6.15, 46.0], [0.76, 14.88, 46.03], [2.77, 16.21, 45.45], [0.76, 12.71, 45.39], [2.77, 9.7, 44.57], [0.76, 6.19, 44.51], [2.78, 7.51, 43.94], [0.75, 16.24, 43.97], [2.77, 0.53, 43.89], [0.75, 1.59, 43.77], [0.75, 9.54, 43.53], [2.77, 3.96, 42.96], [2.77, 12.63, 42.91], [0.76, 7.04, 42.34], [0.75, 15.0, 42.1], [2.77, 16.06, 41.99], [0.75, 0.34, 41.91], [2.77, 9.07, 41.94], [0.75, 10.4, 41.36], [2.77, 6.9, 41.3], [0.75, 3.88, 40.48], [2.77, 0.38, 40.42], [0.76, 1.7, 39.86], [2.77, 10.43, 39.89], [0.75, 12.14, 39.8], [2.77, 13.2, 39.69], [2.77, 3.73, 39.45], [0.75, 15.57, 38.87], [0.75, 6.82, 38.82], [2.72, 1.18, 38.28], [2.86, 9.1, 38.09], [0.83, 10.2, 37.98], [3.08, 12.28, 37.66], [0.09, 3.08, 37.38], [2.81, 4.85, 37.34], [0.72, 0.98, 37.25], [2.7, 15.32, 36.4], [0.97, 11.91, 36.46], [2.52, 13.36, 35.29], [1.1, 4.84, 35.79], [3.13, 6.41, 35.62], [1.02, 7.54, 35.44], [0.66, 15.19, 35.31], [2.97, 9.98, 35.07], [2.72, 0.6, 34.74], [0.63, 13.4, 33.33], [0.81, 3.06, 34.42], [2.9, 4.3, 34.13], [1.77, 6.54, 33.6], [2.62, 14.9, 33.15], [0.6, 16.04, 33.13], [2.65, 12.49, 33.17]], "relaxed_positions_A": [[4.04, 14.46, 7.32], [4.03, 11.68, 7.33], [2.02, 10.34, 8.02], [2.02, 15.81, 8.01], [4.03, 0.17, 9.35], [4.03, 8.54, 9.35], [2.02, 14.47, 10.39], [2.02, 11.67, 10.4], [2.02, 6.94, 10.38], [2.01, 1.78, 10.38], [4.03, 2.98, 11.47], [4.03, 5.74, 11.47], [4.03, 10.52, 11.55], [4.03, 15.62, 11.55], [2.02, 0.08, 12.71], [2.02, 8.63, 12.71], [4.04, 14.46, 13.89], [4.04, 11.68, 13.89], [4.04, 6.92, 13.89], [4.04, 1.79, 13.89], [2.02, 2.97, 15.05], [2.02, 5.75, 15.05], [2.02, 10.5, 15.05], [2.02, 15.63, 15.05], [4.04, 0.0, 16.22], [4.04, 8.71, 16.22], [2.02, 14.46, 17.38], [2.02, 11.68, 17.38], [2.02, 6.92, 17.38], [2.02, 1.79, 17.38], [0.0, 2.97, 18.55], [0.0, 5.75, 18.55], [0.0, 10.5, 18.55], [0.0, 15.63, 18.55], [2.02, 0.0, 19.71], [2.02, 8.71, 19.71], [4.04, 14.46, 20.88], [4.04, 11.68, 20.88], [4.04, 6.92, 20.88], [4.04, 1.79, 20.88], [2.02, 2.97, 22.04], [2.02, 5.75, 22.04], [2.02, 10.5, 22.04], [2.02, 15.63, 22.04], [4.04, 0.0, 23.21], [4.04, 8.71, 23.21], [2.02, 14.46, 24.37], [2.02, 11.68, 24.37], [2.02, 6.92, 24.37], [2.02, 1.79, 24.37], [0.0, 2.97, 25.54], [0.0, 5.75, 25.54], [0.0, 10.5, 25.54], [0.0, 15.63, 25.54], [2.04, 17.35, 26.78], [1.98, 8.77, 26.72], [0.06, 14.47, 27.94], [3.95, 11.68, 27.92], [3.98, 6.92, 27.9], [0.05, 1.79, 27.85], [2.08, 2.9, 29.0], [1.94, 5.74, 29.07], [1.92, 10.54, 29.02], [2.08, 15.58, 29.06], [0.11, 16.96, 30.47], [3.88, 8.94, 30.06], [1.71, 7.27, 31.4], [2.18, 1.58, 31.29], [0.18, 3.03, 31.85], [3.7, 5.74, 32.03], [0.82, 9.66, 56.68], [2.83, 6.11, 56.69], [0.81, 7.25, 56.61], [2.67, 16.62, 56.02], [0.63, 0.76, 55.59], [2.66, 1.39, 56.27], [2.84, 8.71, 56.55], [0.8, 4.17, 55.22], [0.67, 12.3, 54.93], [2.87, 6.93, 54.57], [2.7, 14.79, 54.89], [0.68, 15.85, 54.37], [2.58, 0.5, 53.99], [0.99, 8.88, 54.55], [2.65, 10.42, 53.48], [0.83, 6.92, 53.46], [2.81, 3.8, 52.81], [0.65, 0.18, 52.74], [2.92, 1.73, 51.98], [0.57, 10.15, 52.29], [2.77, 12.18, 52.02], [0.75, 13.31, 51.9], [0.8, 3.73, 51.72], [2.82, 15.57, 51.14], [2.82, 6.82, 51.1], [0.8, 1.23, 50.53], [0.8, 9.19, 50.29], [2.82, 10.25, 50.18], [0.8, 11.95, 50.1], [2.82, 3.26, 50.13], [0.8, 4.58, 49.55], [2.82, 1.08, 49.49], [0.8, 15.49, 48.67], [2.82, 11.99, 48.61], [0.81, 13.31, 48.04], [2.82, 4.62, 48.07], [0.8, 6.33, 47.99], [2.81, 7.39, 47.87], [2.82, 15.34, 47.63], [0.8, 9.76, 47.05], [0.8, 1.01, 47.01], [2.82, 12.84, 46.44], [2.82, 3.38, 46.2], [0.8, 4.44, 46.09], [2.82, 6.14, 46.01], [0.8, 14.87, 46.04], [2.82, 16.2, 45.46], [0.8, 12.69, 45.4], [2.82, 9.68, 44.58], [0.8, 6.18, 44.52], [2.82, 7.5, 43.96], [0.8, 16.23, 43.99], [2.81, 0.52, 43.9], [0.8, 1.58, 43.79], [0.8, 9.53, 43.54], [2.82, 3.95, 42.97], [2.82, 12.62, 42.92], [0.8, 7.03, 42.35], [0.8, 14.99, 42.11], [2.82, 16.05, 42.0], [0.8, 0.32, 41.92], [2.82, 9.06, 41.95], [0.8, 10.38, 41.37], [2.82, 6.88, 41.31], [0.8, 3.87, 40.49], [2.82, 0.37, 40.43], [0.81, 1.69, 39.87], [2.82, 10.42, 39.9], [0.8, 12.13, 39.81], [2.81, 13.19, 39.7], [2.82, 3.72, 39.46], [0.8, 15.56, 38.88], [0.8, 6.81, 38.84], [2.75, 1.2, 38.28], [2.9, 9.09, 38.11], [0.88, 10.2, 38.01], [3.1, 12.19, 37.68], [0.1, 3.05, 37.34], [2.85, 4.83, 37.33], [0.75, 0.96, 37.27], [2.72, 15.35, 36.41], [1.0, 11.89, 36.47], [2.56, 13.37, 35.35], [1.06, 4.91, 35.84], [3.14, 6.42, 35.55], [1.07, 7.49, 35.5], [0.68, 15.19, 35.31], [3.03, 9.95, 35.08], [2.72, 0.62, 34.75], [0.63, 13.37, 33.4], [0.82, 3.14, 34.44], [2.86, 4.29, 34.17], [1.71, 6.59, 33.57], [2.63, 14.89, 33.2], [0.61, 16.05, 33.13], [2.65, 12.48, 33.22]], "largest_force_eV_per_A": 0.013}, "notes_on_the_results": {"warnings": ["Alone, the slab of CaIn₂P₂ has states deep in its gap, as a face that isn't fully reconstructed does. Its bare levels, the dipole and the work may therefore be far from a real surface's, and so may the line-up where the crystals hardly bond.", "The slab of BaCu₄S₃ carries a field, by which its levels are put 0.55 eV higher at the interface than in its middle. The values are less sure for that.", "In r²SCAN's narrower gaps the two crystals' bands overlap, so charge that passes between them may make the offsets too small.", "The calculated cell of BaCu₄S₃ differs in shape from its measured one by over 5%, so the fit and the strains may not be the real crystal's."]}, "run_times": ["structure search with the learned potential PET-MAD and D3 (166 atoms): 432 s on 16 vCPUs (AMD EPYC).", "r²SCAN+rVV10 potentials and edges of a bulk crystal in our DFT code, 2 runs (10 to 16 atoms): 7 to 14 s each on 16 vCPUs (AMD EPYC, Intel Xeon).", "HSE06 band edges of a bulk crystal in our DFT code, 2 runs (10 to 16 atoms): 11 to 13 s each on 16 vCPUs (AMD EPYC, Intel Xeon).", "r²SCAN+rVV10 relaxation of a slab in our DFT code, 3 runs (70 to 166 atoms): 191 to 1,118 s each on 16 vCPUs (Intel Xeon).", "r²SCAN+rVV10 single point of a slab in our DFT code, 3 runs (70 to 166 atoms): 148 to 593 s each on 16 vCPUs (Intel Xeon)."]}